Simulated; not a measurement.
{"formula": "Ge3N4", "space_group": "Fd-3m", "property": "infrared spectrum", "method": {"name": "r²SCAN, from the harmonic vibrations at Γ and the Born charges", "program": "dft", "known_error": "In our tests of r²SCAN on 200 measured infrared and Raman lines of 41 crystals, half of the frequencies were within 1.6% and nine in ten within 7%, soft ones worst, but no intensity was compared with a measurement."}, "notes": ["By symmetry, the optical modes are A1g + Eg + 3T2g, seen in Raman spectra alone; 4T1u, seen in infrared spectra alone; and 2A2u + 2Eu + T1g + 2T2u, seen in neither.", "The lines are at their harmonic, transverse frequencies. Stability away from Γ wasn't calculated. Only some are described one by one, mostly the strongest. Intensities are areas, averaged over directions and for a mole of the formula as it's written. A relative one has the largest as 100, and is null where symmetry forbids the line. Only the main shares of the kinetic energy are given. A line with no motion named may still stretch bonds.", "The remaining notes are on the crystal's structure and ground state.", "The gap in r²SCAN is typically 20 to 30% too narrow, by our tests."], "caution": "The crystal's structure or ground state is in some doubt; see the notes after the results.", "values": {"infrared_active_lines": 4, "strongest_line_cm-1": 480, "its_intensity_km_per_mol": 6897, "total_intensity_km_per_mol": 9089, "highest_polar_longitudinal_frequency_cm-1": 815, "lines": [{"frequency_cm-1": 155, "symmetry": "T2u", "relative_intensity": null, "raman_active": false, "kinetic_energy": "Ge 97%"}, {"frequency_cm-1": 480, "symmetry": "T1u", "relative_intensity": 100, "raman_active": false, "kinetic_energy": "N 79%, Ge 21%", "motion": "stretches Ge–N"}, {"frequency_cm-1": 669, "symmetry": "T1u", "relative_intensity": 31, "raman_active": false, "kinetic_energy": "N 93%", "motion": "stretches Ge–N"}, {"frequency_cm-1": 853, "symmetry": "A1g", "relative_intensity": null, "raman_active": true, "kinetic_energy": "N 100%", "motion": "stretches Ge–N"}], "all_absorbing_lines_cm-1": [229, 411, 480, 669], "their_relative_intensities": [0, 0, 100, 31]}, "structure": {"origin_choice": 2, "cell": {"a": 8.215}, "sites": [["Ge", "8a", 0.125, 0.125, 0.125], ["Ge", "16d", 0.5, 0.5, 0.5], ["N", "32e", 0.2581, 0.2581, 0.2581]], "relaxed_in": "r²SCAN", "starting_structure": "a calculated one from the Materials Project"}, "ground_state": {"method": "r²SCAN", "program": "dft", "energy_above_hull_meV_per_atom": 108, "magnetic_order": "none"}, "notes_on_the_results": {"notes": ["The Born charges, as means over directions and each element's atoms, are 3.89 for Ge and −2.92 for N. A flat surface's strongest phonon polariton, at which the permittivity is −1, lies at 789 cm⁻¹.", "The remaining notes are on the crystal's structure and ground state.", "The crystal lies 108 meV per atom above another structure of this formula, one from the Materials Project in space group P31c."]}, "run_times": {"this_property": ["r²SCAN DFPT Γ-point phonons, permittivity and Born charges with their ground state (14 atoms, 5×5×5 k-mesh, 8×8×8 k-mesh for the field's response in a reduced basis): 81 s on 16 vCPUs (AMD EPYC)."]}}